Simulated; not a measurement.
{"formula": "NiSn6Bi", "space_group": "C2/m", "property": "Bader charges", "method": {"name": "r²SCAN, with Bader's analysis of the density", "program": "our DFT code", "known_error": "In our tests on over 100 crystals, our DFT code's and VASP's mean charges of an element differed by 0.01 e in the median, and by about 0.3 e at most, in perchlorates, where our DFT code's match a calculation with all the electrons."}, "notes": ["Sites are numbered by element in the order of the structure's list, and are given only where an element's atoms differ by 0.05 e or more.", "A Bader charge is not an oxidation state: in a salt it's usually smaller, and in an alloy it also counts how the atoms share the space.", "Our own script averages the atoms' charges, and gives any maximum of the density on a bond between two like atoms of a non-metal or metalloid to those atoms.", "Electrons between the atoms, as in an electride, count as an atom's unless the density has a maximum there.", "The values leave out spin–orbit coupling.", "The remaining notes are on the crystal's structure and ground state.", "r²SCAN puts grey tin, the reference for Sn, about 0.1 eV per atom too far below white tin, the metal (against the real difference in Mehl et al., arXiv:2010.07168). So a metal's formation energy can be about 0.1 eV too high for each Sn atom, as our fit to measured intermetallics also finds, with a wide scatter. That changes its energy above the hull only where elemental Sn is a competing phase."], "structure": {"cell": {"a": 13.939, "b": 9.435, "c": 9.712, "beta": 133.53}, "sites": [["Ni", "4e", 0.25, 0.25, 0], ["Sn", "4i", 0.1004, 0, 0.2287], ["Sn", "4i", 0.2006, 0, 0.0419], ["Sn", "8j", 0.0346, 0.3429, 0.8849], ["Sn", "8j", 0.1409, 0.1566, 0.6773], ["Bi", "4f", 0.25, 0.25, 0.5]], "relaxed_in": "r²SCAN", "starting_structure": "a calculated one from the Alexandria database"}, "values": {"mean_charges_e": {"Ni": -0.59, "Sn": 0.14, "Bi": -0.22}, "charges_of_unlike_sites_e": {"Sn1": 0.06, "Sn2": 0.23, "Sn3": 0.13, "Sn4": 0.14}, "mean_basin_volumes_Å3": {"Ni": 15.9, "Sn": 29.5, "Bi": 35.9}}, "ground_state": {"method": "r²SCAN", "program": "our DFT code", "energy_above_hull_meV_per_atom": 142, "magnetic_order": "none"}, "run_times": {"this_property": ["Our DFT code, r²SCAN single point with Bader charges (16 atoms, 192 k-points): 69 s on 16 vCPUs (Intel Xeon)."]}}